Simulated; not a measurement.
{"formula": "SrHF", "space_group": "P4/nmm", "property": "orbital make-up of the electronic states", "method": {"name": "r²SCAN, with Löwdin's projections of the states", "program": "our DFT code", "known_error": "In our tests on 61 crystals, our DFT code and VASP agreed within 0.05 eV on a centre and 1 point on a share nine times in ten, but another choice of orbitals often changes a share by 10 to 60% of itself, and typically moves a centre by 0.1 eV, or by 0.3 for an early metal's d and 0.7 for a metal's p."}, "notes": ["Our DFT code projects the states on free atoms' orbitals, made orthogonal by Löwdin's method, and our own script averages over energy, so counts and shares are approximate.", "A shell's centre is the mean energy of the middle 80% of its filled states, over all its element's atoms, and its marks are the means around their 10% and 90% points. Its count includes its share of the bonds, so a formally empty shell has one too.", "What a shell has below the lowest energy that is counted, as in the 2s bands of N, O and F, is left out, so its count can be short.", "Energies are from the valence-band top, and states are counted down to −12 eV. A shell may have gaps between its marks, so its centre is a mean and needn't be a level. Weight in a distant band can pull a mark far out, and the centre too.", "The shares of the highest filled and the lowest empty state are means over any states that are degenerate with them. Those within 0.3 eV can differ, since a flatter band nearby can outweigh that state.", "The rest of the states lies in shells that aren't named, such as most elements' outer s, or in no orbital, as between the atoms. Most metals' empty p shells aren't projected on, so their neighbours' counts and shares take in part of that weight.", "The empty d shell of Sr is projected on for the shares, and not for the counts.", "The d shell of Sr is wide enough to take in part of the neighbours' states, so its weight in the filled states can be too high.", "The remaining notes are on the crystal's structure and ground state.", "The gap in r²SCAN is typically 20 to 30% too narrow, by our tests."], "structure": {"origin_choice": 2, "cell": {"a": 4.118, "c": 5.818}, "sites": [["Sr", "2c", 0.25, 0.25, 0.2546], ["H", "2a", 0.75, 0.25, 0], ["F", "2b", 0.75, 0.25, 0.5]], "relaxed_in": "r²SCAN", "starting_structure": "a calculated one, made by putting other elements into a structure from the Materials Project or the Crystallography Open Database and relaxing it with the learned potential PET-OMat"}, "values": {"filled_shells": {"H 1s": {"electrons_per_atom": 1.7, "centre_eV": -1.31, "lower_mark_eV": -2.2, "upper_mark_eV": -0.5}, "F 2p": {"electrons_per_atom": 5.8, "centre_eV": -4.7, "lower_mark_eV": -5.2, "upper_mark_eV": -4.1}}, "shares_within_0.3_eV_of_the_valence_band_top_percent": {"H 1s": 68, "Sr 4d": 25, "F 2p": 5, "the rest": 1}, "shares_within_0.3_eV_of_the_conduction_band_bottom_percent": {"Sr 4d": 79, "F 2p": 6, "the rest": 15}, "shares_of_the_highest_filled_state_percent": {"H 1s": 70, "Sr 4d": 22, "F 2p": 7, "the rest": 1}, "shares_of_the_lowest_empty_state_percent": {"Sr 4d": 61, "the rest": 39}}, "ground_state": {"method": "r²SCAN", "program": "our DFT code", "energy_above_hull_meV_per_atom": 15, "magnetic_order": "none"}, "run_times": {"this_property": ["Our DFT code, r²SCAN single point with density of states, 2 runs (6 atoms, 180 k-points, 1,960-point k-mesh for the density of states): 15 to 21 s each on 4 vCPUs (Intel Xeon).", "Of these, the runs added for the analysis of the shells (methods run: r²SCAN) used 84 vCPU-seconds.", "Of these, the runs added for the analysis of the band edges (methods run: r²SCAN) used 60 vCPU-seconds.", "A calculation may also rest on runs that weren't added for it."]}}